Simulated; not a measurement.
{"formula": "SrFeGaP", "space_group": "P4/nmm", "property": "electric field gradients and quadrupole couplings", "method": {"name": "r²SCAN", "program": "dft", "known_error": "In our tests on 74 crystals, none a known magnet or with a U, 83 quadrupole couplings lay typically 10% from the measured ones, but small ones can be far off, and in four salts with nearly degenerate d orbitals Fe's Mössbauer splittings were mostly 1.6 to 3 times too large."}, "notes": ["The gradients are those of the magnetic state, whose order, uneven filling of the orbitals or slight distortion can give a site a gradient or an asymmetry that the structure's symmetry forbids.", "The remaining notes are on the crystal's structure and ground state.", "r²SCAN puts the magnetic metals Cr, Fe and Co too low in energy beside many of their compounds, so one that has been made can seem unstable, most of all where that element is among its competing phases.", "In square sheets of Fe in tetrahedra, r²SCAN gives moments that are too large, and often a gap. Real crystals with such sheets are mostly metals, with smaller moments or, as in FeSe and LiFeAs, no magnetic order.", "r²SCAN can give a metal moments that are too large, or that the real one lacks, and can choose the wrong order."], "caution": "Some of these results are doubtful; see the notes after them.", "structure": {"origin_choice": 2, "cell": {"a": 3.829, "c": 11.489}, "sites": [["Sr", "2c", 0.25, 0.25, 0.2474], ["Fe", "2a", 0.75, 0.25, 0], ["Ga", "2b", 0.75, 0.25, 0.5], ["P", "2c", 0.25, 0.25, 0.8877]], "relaxed_in": "r²SCAN", "starting_structure": "a calculated one from the Alexandria database"}, "values": {"sites": null}, "ground_state": {"method": "r²SCAN", "program": "dft", "energy_above_hull_meV_per_atom": 146, "magnetic_order": "antiferromagnetic"}, "notes_on_the_results": {"notes": ["The gradients are for atoms at rest. Vzz is the tensor's principal value of largest size, in 10²¹ V/m², and η its asymmetry. C_Q is the size of eQVzz/h, for ⁶⁹Ga, which has spin 3/2 and Q = +171 mb (Stone, IAEA, INDC(NDS)-0833, 2021). None is given as a value, since a gradient at Ga didn't settle.", "The gradient at Ga didn't settle, since its Vzz of about +1.25 changes by 0.55 on a coarser mesh of k-points.", "Vzz at other sites: Sr −5.53, Fe +0.87, P +0.82.", "At another element's site that isn't called unsure, a coarser mesh of k-points may change the gradient by up to a quarter, or by 0.04 × 10²¹ V/m² where it is small.", "The remaining notes are on the crystal's structure and ground state.", "In its magnetic order, a distortion strains the crystal by up to 0.9%, which is averaged out in the structure that is given."]}, "run_times": {"this_property": ["r²SCAN single point with electric field gradients, 2 runs (16 atoms, spin-polarised): 25 s (243 k-points) and 37 s (576 k-points) on 16 vCPUs (AMD EPYC)."]}}